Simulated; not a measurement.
{"formula": "C10H18CaCl2N2O4", "space_group": "P2_1/c", "property": "refractive index and optical absorption", "method": {"name": "r²SCAN+rVV10 by independent particles, moved to HSE06's gap, without excitons, local fields, phonons or spin–orbit coupling", "program": "dft", "known_error": "In our tests on 54 crystals with direct gaps over 1.2 eV, it missed the refractive index measured below the gap by 3% on average, while Abbe numbers were about a quarter too high, and absorption near the edge was often only half the measured."}, "notes": ["Local fields would lower the index and the absorption most for light polarised perpendicular to its layers. In our tests on four layered semiconductors, that index less the one within the layers was 0.2 to 0.6 too high, so a large birefringence may be half the real one, and a small one many times too small or of the wrong sign.", "The onsets share the error of HSE06's gap. In our tests on 19 crystals other than halides to which it gave over 6 eV, HSE06 missed the measured gap, mostly an edge of absorption, by 0.65 eV on average, and was usually too narrow.", "Coordinates of k are in the reciprocal axes of the conventional cell.", "The remaining notes are on the crystal's structure and ground state.", "The gap in r²SCAN+rVV10 is typically 20 to 30% too narrow, by our tests."], "structure": {"cell": {"a": 10.581, "b": 9.197, "c": 7.417, "beta": 107.44}, "sites": [["Ca", "2a", 0, 0, 0], ["C", "4e", 0.0906, 0.1393, 0.633], ["C", "4e", 0.2011, 0.1018, 0.5473], ["C", "4e", 0.3306, 0.1812, 0.6454], ["C", "4e", 0.3755, 0.5686, 0.2077], ["C", "4e", 0.3998, 0.078, 0.8053], ["O", "4e", 0.0477, 0.2335, 0.1085], ["O", "4e", 0.052, 0.0404, 0.7212], ["N", "4e", 0.2355, 0.5571, 0.0784], ["H", "4e", 0.1648, 0.1224, 0.396], ["H", "4e", 0.1698, 0.6032, 0.1396], ["H", "4e", 0.2261, 0.606, 0.9493], ["H", "4e", 0.3119, 0.2097, 0.1895], ["H", "4e", 0.3533, 0.0802, 0.9185], ["H", "4e", 0.3896, 0.1914, 0.5477], ["H", "4e", 0.3818, 0.6623, 0.2991], ["H", "4e", 0.4394, 0.585, 0.1181], ["H", "4e", 0.5054, 0.1001, 0.8635], ["Cl", "4e", 0.2551, 0.5877, 0.6718]], "relaxed_in": "r²SCAN+rVV10", "starting_structure": "a measured one from the Crystallography Open Database"}, "values": {"refractive_index_at_long_wavelengths": 1.62, "electronic_permittivity": 2.63, "refractive_index_at_589_nm": 1.64, "refractive_index_at_589_nm_by_polarisation": {"at 52° from c": 1.6, "at 34° from a": 1.64, "along b": 1.67}, "birefringence_at_long_wavelengths": 0.063, "birefringence_at_589_nm": 0.067, "abbe_number": 59, "onset_of_direct_absorption_at_1_per_μm_eV": 6.76, "onset_above_band_gap_eV": 0.09, "onset_of_direct_absorption_at_10_per_μm_eV": 7.11, "direct_absorption_at_589_nm_per_μm": 0, "efficiency_of_an_ideal_solar_cell_0.5_μm_thick_by_direct_absorption_percent": 0.0}, "ground_state": {"method": "r²SCAN+rVV10", "program": "dft", "energy_above_hull_meV_per_atom": 113, "magnetic_order": "none"}, "notes_on_the_results": {"notes": ["Every transition is moved up by 1.17 eV, which makes the least direct gap 6.69 eV, as in HSE06. That is also its band gap, to within 0.02 eV.", "The transition across r²SCAN+rVV10's least direct gap, at a point near k = (0.33, 0, −0.03), is forbidden or nearly so: its Kane energy 2|p|²/m is under 0.01 eV. The first transition at that point whose mean Kane energy is 1 eV or more lies 0.61 eV higher.", "The polarisations' onsets lie close together: their spread, from where one reaches 1 per μm to where all do, is 0.07 eV.", "Up to 14 eV, the mean ε₂, smoothed by 0.1 eV, has peaks of 1.8 at 7.9 eV and 2.5 at 9.4 eV."]}, "run_times": {"this_property": ["HSE06 single point with band energies (74 atoms, 12 k-points, bands at 8 k-points): 41 s on 32 vCPUs (AMD EPYC).", "r²SCAN+rVV10 single point with independent-particle optics, 2 runs (74 atoms, 24 k-points): 34 s (1 k-point for the optics, 136 empty bands) and 12 min (192 empty bands, k·p interpolation between the k-points) on 16 vCPUs (AMD EPYC).", "Together these used 3.7 vCPU-hours."]}}